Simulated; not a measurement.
{"material": "amorphous Si₆₆H₃₄ at 1.916 g/cm³", "family": "covalent amorphous films", "design": {"base": "Si", "second": "H", "second_percent": 34, "third": null, "third_percent": 0, "fourth": null, "fourth_percent": 0, "packing": 89}, "nominal_atomic_percent": {"H": 34.0, "Si": 66.0}, "method": "One cell of this glass, which learned potentials quenched from the melt and DFT then relaxed. One cell's values scatter about the glass's. Springs hindered gas molecules from forming while it was hot, and where there is Si they also hinder any O from bonding to C or H. The density is an input. So fast a quench leaves far more dangling bonds than a real film has, and the composition may really crystallise or unmix. VASP then calculated the cells in r²SCAN+rVV10 at one k-point, without spin. A cell counts as relaxed if no force is over 0.15 eV/Å. A learned potential proposes how the ions follow a strain or a field, and directions in which it slides are pinned. That can leave one cell's modulus a fifth too high. The moduli are Voigt's averages, an upper bound. Neighbours are counted within 0.4 Å of the sum of their covalent radii but not across four-membered rings, and their means are over the atoms other than hydrogen. The mean bond length averages each kind of bond's median, and leaves out bonds to hydrogen. The formation energy is from the elements' crystals and molecules, whose runs had their own cutoff and k-meshes, with no correction. The electrons' responses are plain r²SCAN's. The spectrum is of independent electrons on a finer mesh, with the empty bands raised by HSE06's shift. The index is at 633 nm, from ε∞ in a finite field, with that spectrum's dispersion. A defect's absorption can pull a cell's index below √ε∞.", "check_against_measurements": {"summary": "Against measurements on deposited films, at their measured densities, this method's mean error, and its root-mean-square error in a change, were: Young's modulus 15% high and 31% (9 cases, and 4 with no value); index 31% high and 76% (10 cases, and 7 with no value); dielectric constant κ 4% low and 23% (13 cases, and 1 with no value). Over amorphous materials of all sorts, they were 1% high and 2% for 50 bond lengths, and 1% high and 13% for 53 coordination numbers. The index did no better than predicting no change. No formation energy or thermal conductivity was compared.", "properties": {"Young's modulus": {"bar": "missed, with an error in a change of 31%, against a bar of 22% and 143% for predicting no change", "least_change_taken_as_resolved": "37%"}, "dielectric constant κ": {"bar": "missed, with an error in a change of 23%, against a bar of 15% and 40% for predicting no change", "least_change_taken_as_resolved": "27%"}, "mean bond length": {"bar": "missed, with an error in a change of 2.7% among films, against a bar of 2% and 22% for predicting no change", "least_change_taken_as_resolved": "4%"}, "mean coordination number": {"bar": "missed, with an error in a change of 13% (15% among films), against a bar of 10% and 69% for predicting no change", "least_change_taken_as_resolved": "17%"}}, "failed": {"refractive index": "an error in a change of 76%, against a bar of 3.5% and 18% for predicting no change"}}, "atoms_in_the_cell": {"H": 44, "Si": 86}, "density_g_per_cm3": 1.916, "youngs_modulus_gpa": 58.64, "mean_coordination": 3.988, "mean_bond_length_angstrom": 2.345, "formation_energy_ev_per_atom": 0.22, "pressure_gpa": 0.92, "bulk_modulus_gpa": 36.755, "shear_modulus_gpa": 23.758, "failures": [], "structure_from_the_learned_potential": {"cubic_cell_side_angstrom": 12.87, "positions_angstrom": {"H": [[0.127, 5.078, 9.254], [8.976, 11.891, 6.486], [2.455, 8.76, 2.116], [0.272, 9.954, 2.706], [5.132, 8.133, 11.582], [0.2, 11.42, 11.179], [7.262, 0.191, 8.706], [5.226, 12.831, 10.886], [9.588, 10.761, 11.997], [6.291, 9.287, 12.825], [11.767, 12.023, 1.991], [0.551, 4.704, 1.052], [6.598, 8.906, 8.094], [6.417, 1.039, 1.911], [11.307, 1.136, 1.156], [5.535, 10.222, 5.491], [0.035, 8.412, 4.384], [7.242, 4.337, 7.966], [6.719, 11.241, 7.297], [2.213, 11.132, 2.08], [8.298, 1.366, 0.308], [9.634, 12.629, 9.885], [8.449, 1.726, 3.08], [1.423, 12.274, 0.214], [4.437, 9.53, 8.861], [4.627, 11.292, 3.432], [3.708, 10.611, 11.299], [9.382, 11.376, 2.467], [1.138, 7.828, 0.199], [6.679, 3.091, 0.692], [5.885, 11.323, 1.377], [6.287, 8.209, 5.832], [12.038, 9.846, 0.653], [1.716, 9.727, 5.366], [7.404, 6.624, 4.531], [11.028, 12.804, 11.8], [4.718, 7.531, 2.947], [7.832, 0.116, 4.569], [10.446, 0.722, 7.849], [0.826, 11.217, 7.961], [0.693, 0.654, 11.194], [3.727, 7.815, 5.044], [9.959, 8.164, 0.297], [2.651, 12.419, 10.049]], "Si": [[2.996, 9.888, 1.308], [10.246, 7.018, 5.142], [4.41, 3.195, 6.993], [8.723, 2.086, 11.94], [9.924, 10.743, 6.502], [6.832, 4.313, 1.536], [0.637, 4.896, 12.432], [6.008, 5.864, 0.089], [11.914, 11.305, 5.341], [6.39, 2.125, 6.437], [0.716, 10.066, 10.859], [6.918, 2.645, 10.583], [3.783, 4.813, 4.378], [9.769, 6.507, 2.785], [3.394, 9.545, 7.788], [9.143, 4.481, 1.86], [12.452, 5.992, 5.365], [3.466, 7.478, 6.468], [8.137, 8.016, 10.928], [1.341, 6.582, 6.865], [3.36, 1.275, 2.12], [2.71, 2.52, 5.507], [11.827, 3.941, 6.248], [3.868, 2.236, 9.093], [1.927, 12.492, 3.096], [9.972, 5.752, 8.9], [9.277, 9.159, 4.892], [1.252, 0.785, 12.562], [9.794, 9.976, 2.772], [12.78, 7.077, 12.66], [10.826, 3.692, 8.341], [2.635, 0.313, 8.771], [7.164, 8.096, 4.638], [8.781, 5.767, 10.901], [2.414, 3.128, 3.153], [0.081, 8.334, 7.561], [6.558, 5.004, 10.797], [2.398, 0.067, 5.372], [4.982, 1.433, 10.992], [12.439, 12.366, 3.267], [4.808, 5.66, 7.243], [5.03, 10.48, 2.251], [7.453, 1.651, 8.442], [5.492, 1.376, 3.03], [9.784, 9.685, 8.671], [11.94, 9.367, 2.066], [3.311, 1.885, 12.685], [8.813, 6.667, 7.102], [12.195, 1.499, 4.374], [7.072, 5.25, 6.783], [4.712, 5.91, 9.625], [8.973, 8.256, 1.423], [6.862, 8.03, 0.51], [9.753, 4.151, 12.435], [1.272, 9.954, 8.633], [12.461, 2.03, 0.846], [0.202, 0.266, 6.169], [9.847, 9.627, 11.054], [0.098, 3.162, 2.891], [11.908, 3.39, 11.908], [3.705, 5.955, 0.323], [3.102, 4.266, 9.884], [2.76, 9.595, 11.851], [2.773, 4.12, 12.15], [10.345, 2.395, 5.325], [8.969, 3.003, 3.644], [1.379, 4.886, 8.453], [5.628, 3.726, 3.437], [11.885, 8.506, 11.059], [11.203, 7.773, 8.936], [0.991, 3.117, 6.985], [3.571, 11.8, 7.039], [0.539, 1.224, 8.266], [7.905, 8.338, 8.54], [11.831, 2.214, 9.842], [5.71, 11.49, 6.24], [6.406, 0.362, 4.939], [2.669, 5.55, 2.538], [0.341, 5.557, 3.164], [7.253, 3.752, 5.044], [11.881, 7.009, 1.941], [10.279, 0.739, 10.798], [5.909, 8.407, 2.702], [0.267, 9.369, 5.499], [9.587, 1.893, 7.503], [3.807, 7.504, 11.344]]}}, "structure_relaxed_by_dft": {"cubic_cell_side_angstrom": 12.87, "positions_angstrom": {"H": [[0.108, 5.076, 9.262], [8.964, 11.916, 6.45], [2.467, 8.732, 2.127], [0.245, 9.955, 2.676], [5.178, 8.077, 11.531], [0.224, 11.424, 11.131], [7.207, 0.2, 8.727], [5.255, 12.819, 10.888], [9.627, 10.741, 11.976], [6.185, 9.197, 0.013], [11.784, 12.056, 1.947], [0.603, 4.706, 1.057], [6.612, 8.837, 7.979], [6.436, 1.038, 1.941], [11.26, 1.18, 1.173], [5.552, 10.243, 5.497], [0.059, 8.413, 4.356], [7.24, 4.323, 8.006], [6.779, 11.248, 7.307], [2.171, 11.096, 2.044], [8.321, 1.426, 0.332], [9.612, 12.623, 9.916], [8.399, 1.756, 3.06], [1.362, 12.253, 0.221], [4.46, 9.466, 8.869], [4.592, 11.378, 3.437], [3.745, 10.597, 11.322], [9.331, 11.384, 2.437], [1.124, 7.813, 0.234], [6.669, 3.045, 0.654], [5.916, 11.302, 1.408], [6.305, 8.243, 5.921], [11.999, 9.884, 0.598], [1.737, 9.744, 5.365], [7.398, 6.633, 4.567], [11.063, 12.828, 11.822], [4.627, 7.598, 3.098], [7.866, 0.174, 4.567], [10.462, 0.708, 7.844], [0.878, 11.224, 7.994], [0.668, 0.678, 11.19], [3.703, 7.852, 5.034], [9.888, 8.175, 0.266], [2.642, 12.4, 10.065]], "Si": [[2.998, 9.879, 1.327], [10.257, 7.017, 5.129], [4.43, 3.204, 6.979], [8.74, 2.11, 11.94], [9.915, 10.768, 6.483], [6.838, 4.261, 1.513], [0.654, 4.885, 12.427], [6.034, 5.856, 0.111], [11.911, 11.305, 5.328], [6.436, 2.165, 6.425], [0.73, 10.052, 10.862], [6.909, 2.658, 10.607], [3.805, 4.881, 4.383], [9.748, 6.511, 2.784], [3.415, 9.518, 7.799], [9.153, 4.487, 1.839], [12.471, 5.978, 5.334], [3.475, 7.477, 6.458], [8.093, 8.065, 10.836], [1.358, 6.558, 6.861], [3.364, 1.295, 2.128], [2.71, 2.48, 5.537], [11.819, 3.922, 6.22], [3.896, 2.214, 9.075], [1.9, 12.523, 3.123], [10.005, 5.749, 8.892], [9.283, 9.171, 4.88], [1.207, 0.776, 12.575], [9.765, 9.989, 2.744], [12.774, 7.059, 12.652], [10.821, 3.669, 8.328], [2.641, 0.301, 8.784], [7.156, 8.11, 4.711], [8.777, 5.819, 10.869], [2.4, 3.118, 3.204], [0.093, 8.325, 7.53], [6.561, 5.021, 10.795], [2.401, 0.044, 5.416], [4.984, 1.415, 11.001], [12.417, 12.378, 3.251], [4.821, 5.66, 7.224], [5.02, 10.514, 2.299], [7.445, 1.655, 8.457], [5.498, 1.399, 3.048], [9.812, 9.676, 8.632], [11.911, 9.391, 2.012], [3.291, 1.855, 12.68], [8.845, 6.64, 7.083], [12.234, 1.523, 4.398], [7.092, 5.236, 6.81], [4.693, 5.887, 9.614], [8.933, 8.254, 1.426], [6.767, 8.008, 0.695], [9.754, 4.196, 12.409], [1.29, 9.931, 8.634], [12.431, 2.05, 0.855], [0.205, 0.234, 6.186], [9.861, 9.619, 11.011], [0.081, 3.201, 2.884], [11.904, 3.407, 11.897], [3.719, 5.89, 0.303], [3.088, 4.234, 9.86], [2.778, 9.585, 11.853], [2.769, 4.079, 12.12], [10.331, 2.355, 5.319], [8.993, 3.006, 3.616], [1.354, 4.863, 8.45], [5.638, 3.756, 3.435], [11.896, 8.497, 11.047], [11.231, 7.771, 8.923], [0.964, 3.082, 6.988], [3.613, 11.78, 7.065], [0.531, 1.191, 8.284], [7.932, 8.336, 8.463], [11.831, 2.207, 9.844], [5.756, 11.507, 6.26], [6.432, 0.38, 4.949], [2.698, 5.566, 2.515], [0.357, 5.585, 3.115], [7.296, 3.796, 5.015], [11.859, 7.032, 1.93], [10.28, 0.734, 10.812], [5.843, 8.427, 2.83], [0.284, 9.374, 5.475], [9.577, 1.875, 7.516], [3.818, 7.479, 11.36]]}}, "run_times": ["melt and quenches on learned NEPs in LAMMPS, and an anneal on PET-MAD-S 1.6, 6 runs (129 to 130 atoms): 7,398 to 7,443 s each on 4 vCPUs (AMD EPYC).", "r²SCAN+rVV10 relaxation in VASP, 6 runs (129 to 130 atoms): 359 to 865 s each on 16 vCPUs (AMD EPYC).", "r²SCAN response to a field in VASP, with no result, 3 runs: 74 to 80 s each on 16 vCPUs (AMD EPYC).", "r²SCAN+rVV10 elastic constants in VASP, 6 runs (129 to 130 atoms): 526 to 1,312 s each on 16 vCPUs (AMD EPYC, Intel Xeon).", "HSE06 levels in VASP, 4 runs (129 to 130 atoms): 65 to 502 s each on 16 vCPUs (AMD EPYC, Intel Xeon).", "r²SCAN optical spectrum in VASP, 4 runs (129 to 130 atoms): 290 to 882 s each on 16 vCPUs (AMD EPYC).", "r²SCAN response to a field in VASP (130 atoms): 1,508 s on 16 vCPUs (AMD EPYC).", "r²SCAN+rVV10 force constants in VASP (130 atoms): 633 s on 16 vCPUs (AMD EPYC)."]}